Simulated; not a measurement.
{"series": "on α-cristobalite SiO₂(101) with 4.9 single silanols per nm²: first a precursor of Si binds at O–H and loses NMe₂ as HNMe₂; and in this step the radical OH takes a hydrogen from the grafted group's Me", "what_changes": "the rest of the precursor", "about": "These values are gathered from the members' own records, and the series may have further members that aren't given here. A pair of members is compared in the methods that have both. The methods disagree on it if two put it in opposite orders, each by more than any stated margin, and it's otherwise too close to tell if one is within that margin. Signs are counted likewise. A percentage is null where the mean size is within the margin. Agreement between methods doesn't show that they're right.", "quantities": [{"quantity": "the largest rise on the whole way from the reactants to the products, any desorption included, in eV", "methods_and_checks": ["Plane-wave PAW DFT on slabs in the DFT code, with no zero-point terms. A learned potential proposed the structures, r²SCAN+rVV10 converged them, and any other method is a single point on those. This sort of step hasn't been checked against measurements. Where 17 of our saddles' energies from the gas were set against experiments, mostly for small molecules on silicon and metals, r²SCAN+rVV10 was off by 0.38 eV on average (70% of their mean size), and too low in 16. On the same structures the error was 0.30 eV (55%) in rev-vdW-DF2, 0.28 eV (51%) in RPBE. RPBE has no dispersion term, so can put a state that dispersion binds, as it does a large adsorbed molecule, far too high. The methods' agreement is therefore also counted without it. A value “on a cluster” is a hybrid's on the slab, corrected to the named method on a cluster that is cut from it, and so isn't independent of that hybrid's."], "members": [{"member": "SiMe₂(NMe₂)₂", "note": "No saddle was found. Its radical was aimed by rule, with no wider search.", "r²SCAN+rVV10": 0.17, "CCSD(T) on a cluster": 0.13, "HSE06-D3(BJ)": 0.14, "rev-vdW-DF2": 0.15, "RPBE": 0.0, "ωB97M-V": 0.14}, {"member": "SiMe₃(NMe₂)", "note": "No saddle was found. Its radical was aimed by rule, with no wider search.", "r²SCAN+rVV10": 0.12, "CCSD(T) on a cluster": 0.1, "HSE06-D3(BJ)": 0.11, "rev-vdW-DF2": 0.11, "RPBE": 0.0, "ωB97M-V": 0.11}], "agreement": {"margin": 0.03, "all methods but CCSD(T) on a cluster and RPBE": {"on_each_member's_sign": {"agree": 2, "disagree": 0}, "on_each_pair's_order": {"agree": 0, "disagree": 0, "too_close_to_tell": 1}}, "all methods": {"on_each_member's_sign": {"agree": 0, "disagree": 0, "too_close_to_tell": 2}, "on_each_pair's_order": {"agree": 0, "disagree": 0, "too_close_to_tell": 1}}, "HSE06-D3(BJ) against r²SCAN+rVV10": {"on_each_member's_sign": {"agree": 2, "disagree": 0}, "on_each_pair's_order": {"agree": 0, "disagree": 0, "too_close_to_tell": 1}, "mean_difference": -0.02, "mean_absolute_difference_as_percent_of_the_mean_size": 13.8, "mean_absolute_difference_in_changes_between_members_as_percent_of_their_mean_size": 40.0}, "rev-vdW-DF2 against r²SCAN+rVV10": {"on_each_member's_sign": {"agree": 2, "disagree": 0}, "on_each_pair's_order": {"agree": 1, "disagree": 0}, "mean_difference": -0.015, "mean_absolute_difference_as_percent_of_the_mean_size": 10.3, "mean_absolute_difference_in_changes_between_members_as_percent_of_their_mean_size": 20.0}, "ωB97M-V against r²SCAN+rVV10": {"on_each_member's_sign": {"agree": 2, "disagree": 0}, "on_each_pair's_order": {"agree": 0, "disagree": 0, "too_close_to_tell": 1}, "mean_difference": -0.02, "mean_absolute_difference_as_percent_of_the_mean_size": 13.8, "mean_absolute_difference_in_changes_between_members_as_percent_of_their_mean_size": 40.0}, "CCSD(T) on a cluster against r²SCAN+rVV10": {"on_each_member's_sign": {"agree": 2, "disagree": 0}, "on_each_pair's_order": {"agree": 0, "disagree": 0, "too_close_to_tell": 1}, "mean_difference": -0.03, "mean_absolute_difference_as_percent_of_the_mean_size": 20.7, "mean_absolute_difference_in_changes_between_members_as_percent_of_their_mean_size": 40.0}, "RPBE against r²SCAN+rVV10": {"on_each_member's_sign": {"agree": 0, "disagree": 0, "too_close_to_tell": 2}, "on_each_pair's_order": {"agree": 0, "disagree": 0, "too_close_to_tell": 1}, "mean_difference": -0.145, "mean_absolute_difference_as_percent_of_the_mean_size": 100.0, "mean_absolute_difference_in_changes_between_members_as_percent_of_their_mean_size": 100.0}}}, {"quantity": "the reaction energy, in eV", "methods_and_checks": ["Plane-wave PAW DFT on slabs in the DFT code, with no zero-point terms. A learned potential proposed the structures, r²SCAN+rVV10 converged them, and any other method is a single point on those. This sort of step hasn't been checked against measurements. Where 17 of our saddles' energies from the gas were set against experiments, mostly for small molecules on silicon and metals, r²SCAN+rVV10 was off by 0.38 eV on average (70% of their mean size), and too low in 16. On the same structures the error was 0.30 eV (55%) in rev-vdW-DF2, 0.28 eV (51%) in RPBE. RPBE has no dispersion term, so can put a state that dispersion binds, as it does a large adsorbed molecule, far too high. The methods' agreement is therefore also counted without it. A value “on a cluster” is a hybrid's on the slab, corrected to the named method on a cluster that is cut from it, and so isn't independent of that hybrid's."], "members": [{"member": "SiMe₂(NMe₂)₂", "note": "Its radical was aimed by rule, with no wider search.", "r²SCAN+rVV10": -0.75, "CCSD(T) on a cluster": -0.72, "HSE06-D3(BJ)": -0.7, "rev-vdW-DF2": -0.82, "RPBE": -0.77, "ωB97M-V": -0.67}, {"member": "SiMe₃(NMe₂)", "note": "Its radical was aimed by rule, with no wider search.", "r²SCAN+rVV10": -0.82, "CCSD(T) on a cluster": -0.78, "HSE06-D3(BJ)": -0.75, "rev-vdW-DF2": -0.89, "RPBE": -0.82, "ωB97M-V": -0.73}], "agreement": {"margin": 0.03, "all methods but CCSD(T) on a cluster and RPBE": {"on_each_member's_sign": {"agree": 2, "disagree": 0}, "on_each_pair's_order": {"agree": 1, "disagree": 0}}, "all methods": {"on_each_member's_sign": {"agree": 2, "disagree": 0}, "on_each_pair's_order": {"agree": 1, "disagree": 0}}, "HSE06-D3(BJ) against r²SCAN+rVV10": {"on_each_member's_sign": {"agree": 2, "disagree": 0}, "on_each_pair's_order": {"agree": 1, "disagree": 0}, "mean_difference": 0.06, "mean_absolute_difference_as_percent_of_the_mean_size": 7.6, "mean_absolute_difference_in_changes_between_members_as_percent_of_their_mean_size": 28.6}, "rev-vdW-DF2 against r²SCAN+rVV10": {"on_each_member's_sign": {"agree": 2, "disagree": 0}, "on_each_pair's_order": {"agree": 1, "disagree": 0}, "mean_difference": -0.07, "mean_absolute_difference_as_percent_of_the_mean_size": 8.9, "mean_absolute_difference_in_changes_between_members_as_percent_of_their_mean_size": 0.0}, "ωB97M-V against r²SCAN+rVV10": {"on_each_member's_sign": {"agree": 2, "disagree": 0}, "on_each_pair's_order": {"agree": 1, "disagree": 0}, "mean_difference": 0.085, "mean_absolute_difference_as_percent_of_the_mean_size": 10.8, "mean_absolute_difference_in_changes_between_members_as_percent_of_their_mean_size": 14.3}, "CCSD(T) on a cluster against r²SCAN+rVV10": {"on_each_member's_sign": {"agree": 2, "disagree": 0}, "on_each_pair's_order": {"agree": 1, "disagree": 0}, "mean_difference": 0.035, "mean_absolute_difference_as_percent_of_the_mean_size": 4.5, "mean_absolute_difference_in_changes_between_members_as_percent_of_their_mean_size": 14.3}, "RPBE against r²SCAN+rVV10": {"on_each_member's_sign": {"agree": 2, "disagree": 0}, "on_each_pair's_order": {"agree": 1, "disagree": 0}, "mean_difference": -0.01, "mean_absolute_difference_as_percent_of_the_mean_size": 1.3, "mean_absolute_difference_in_changes_between_members_as_percent_of_their_mean_size": 28.6}}}]}